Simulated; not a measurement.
{"formula": "EuMg2Cu9", "space_group": "P6_3/mmc", "property": "magnetic ground state among collinear orders", "method": {"name": "r²SCAN", "program": "dft", "known_error": "On compounds whose moments are Eu's in our tests, it told rightly whether a magnet has a net moment or is an antiferromagnet in 40 of 65, gave a net moment to 25 of the 51 antiferromagnets, and gave moments to all 6 that have no magnetic order. Its competing phases and elements may have used any of our builds. Put on one zero, their energies agreed within 0.13 meV per atom in nine of ten, but about one magnetic run in fifty ended in another state."}, "notes": ["The moments are spins alone, and a site's is that within a sphere whose radius is about 0.4 of its atom's shortest bond.", "r²SCAN puts Eu's filled 4f levels too high, which narrows the gap of a compound of divalent Eu or closes it, and its volume can be 5% too small. It also binds trivalent Eu too weakly, by about 0.6 eV for each Eu atom beyond its usual error, in our test against measurement.", "r²SCAN can choose the wrong magnetic order in a metal."], "caution": "Some of these results are doubtful; see the notes after them.", "structure": {"cell": {"a": 5.018, "c": 15.992}, "sites": [["Eu", "2c", "1/3", "2/3", 0.25], ["Mg", "4f", "1/3", "2/3", 0.0315], ["Cu", "2a", 0, 0, 0], ["Cu", "2b", 0, 0, 0.25], ["Cu", "2d", "1/3", "2/3", 0.75], ["Cu", "12k", 0.168, 0.336, 0.6225]], "relaxed_in": "r²SCAN", "starting_structure": "a calculated one from the Materials Project"}, "values": {"magnetic_order": "antiferromagnetic", "kind_of_order_is_decided_in_this_method": false, "net_moment_μB_per_formula_unit": 0.0, "site_moments_μB": {"Eu": [6.69, -6.69]}, "list_of_orders": [{"order": "the ground state's order (spins opposed in none of the Eu–Eu pairs at 5.02 Å and all at 8.49 Å)", "energy_meV_per_magnetic_atom": -3.5}, {"order": "parallel spins", "energy_meV_per_magnetic_atom": 0}, {"order": "spins opposed in none of the Eu–Eu pairs at 5.02 Å and half at 8.49 Å", "energy_meV_per_magnetic_atom": 0.2}, {"order": "spins opposed in 2/3 of the Eu–Eu pairs at 5.02 Å and 1/3 at 8.49 Å", "energy_meV_per_magnetic_atom": 13.9}]}, "ground_state": {"method": "r²SCAN", "program": "dft", "energy_above_hull_meV_per_atom": 0}, "notes_on_the_results": {"notes": ["By their coarse meshes of k-points, the list's energies can be several meV off.", "The magnetic order is undecided, since the lowest states are too close to rank with confidence. One of them has a net moment of 7.2 μB per formula unit, and the values are for another. Spins are parallel out to 5.02 Å, and opposed in all of the Eu–Eu pairs at 8.50 Å and in none at 8.69 Å. The spins form alternating (001) layers, 8.0 Å apart.", "This is the lowest state found from six collinear starts. The list's distances and energies, per Eu, are from rougher runs with fewer k-points, on the structure relaxed from parallel spins. With the two compared states relaxed and with the full k-points, this state lies 1.1 meV per Eu below parallel spins. The list leaves out further states, from +15.4 up."]}}